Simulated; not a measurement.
{"formula": "NiPdTe2", "space_group": "Immm", "property": "band gap", "method": {"name": "HSE06, without phonons or spin–orbit coupling", "program": "dft", "known_error": "In our tests HSE06 left no gap in two magnets that are measured to have one of about 1 eV or more."}, "notes": ["The calculation keeps the crystal's symmetry, so it could miss a gap that needs orbitals or charges to order, or atoms to pair.", "Spin–orbit coupling, which is left out, can open a gap in a partly filled 4d or 5d shell.", "The remaining notes are on the crystal's structure and ground state.", "r²SCAN+rVV10 can give a metal moments that are too large, or that the real one lacks, and can choose the wrong order."], "structure": {"cell": {"a": 3.692, "b": 4.028, "c": 12.2}, "sites": [["Ni", "2a", 0, 0, 0], ["Pd", "2c", 0.5, 0.5, 0], ["Te", "4j", 0.5, 0, 0.1431]], "relaxed_in": "r²SCAN+rVV10", "starting_structure": "a calculated one from the Alexandria database"}, "values": {"band_gap_eV": 0.0, "sizes_of_the_largest_moments_within_atomic_spheres_μB": {"Ni": 0.98}}, "ground_state": {"method": "r²SCAN+rVV10", "program": "dft", "energy_above_hull_meV_per_atom": 84, "band_gap_eV": 0.0, "band_gap_with_spin_orbit_eV": 0.0, "magnetic_order": "antiferromagnetic"}, "run_times": {"this_property": ["HSE06 single point with band energies, 2 runs (8 atoms, 96 k-points, bands at 8 k-points, spin-polarised): 40 s to 1.9 min each on 16 vCPUs.", "PBEsol+U single point, 6 runs (8 atoms, 12 k-points, spin-polarised): 6 to 8 s each on 4 vCPUs (Intel Xeon), summing to 40 s.", "PBEsol+U search for the lowest filling of the orbitals (8 atoms, 12 k-points, spin-polarised, light settings): 10 s on 4 vCPUs (Intel Xeon).", "Together these used 44 vCPU-minutes."]}}